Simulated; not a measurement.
{"formula": "Ra2CaRuO6", "space_group": "Fm-3m", "property": "Mössbauer parameters", "of": {"nucleus": "99Ru"}, "method": {"name": "r²SCAN", "program": "dft", "known_error": "In our tests its isomer shifts missed 11 measured ones by 0.06 mm/s on average, of a range of 1.9."}, "notes": ["The parameters are for atoms at rest. Velocities are for the γ ray of 89.4 keV. The coupling is eQVzz, for the excited level's tabulated quadrupole moment Q of +231 mb (Stone, IAEA, INDC(NDS)-0833, 2021).", "The hyperfine field rests on the calculated magnetic order, leaves out its orbital and dipolar parts, which can be as large, and isn't given as a value. In our tests on two oxides, with parallel spins, it was 0.9 and 2.9 times the measured one.", "The isomer shift is against Ru metal, from the density at the nucleus by a straight line that is fitted to the measured shifts of 11 sites. Four of those are complex ions, which we calculated in salts of our own choice. We haven't compared this nucleus's calculated couplings with measured ones.", "The gradients are those of the magnetic state, whose order, uneven filling of the orbitals or slight distortion can give a site a gradient or an asymmetry that the structure's symmetry forbids.", "The gradient at Ru depends on how its open d shell is filled, which spin–orbit coupling, left out here, can change. In our tests on four salts of Fe with nearly degenerate d orbitals, the splittings were mostly 1.6 to 3 times too large.", "The remaining notes are on the crystal's structure and ground state.", "Nearly all the compounds of Ra from which the hull is built are copies of like elements' compounds, so a missing competing phase is likelier than usual.", "Without a U, r²SCAN can turn an insulating oxide or halide with moments into a metal.", "The magnetic orders were compared without spin–orbit coupling, which is strong on Ru, and can change which is lowest.", "r²SCAN can give a metal moments that are too large, or that the real one lacks, and can choose the wrong order."], "caution": "The crystal's structure or ground state is in some doubt; see the notes after the results.", "values": {"sites": {"Ru": {"isomer_shift_mm_per_s": 0.31, "quadrupole_coupling_mm_per_s": -0.49, "Vzz_1e21_V_per_m2": -6.38, "asymmetry": 0, "Vzz_axis": "along ⟨111⟩", "contact_hyperfine_field_T": null}}}, "structure": {"cell": {"a": 8.439}, "sites": [["Ra", "8c", 0.25, 0.25, 0.25], ["Ca", "4a", 0, 0, 0], ["Ru", "4b", 0.5, 0.5, 0.5], ["O", "24e", 0.2721, 0, 0]], "relaxed_in": "r²SCAN", "starting_structure": "a guess, made by putting other elements into another crystal's structure, with its cell estimated from like compounds, by learned potentials and a fit to DFT's volumes"}, "ground_state": {"method": "r²SCAN", "program": "dft", "energy_above_hull_meV_per_atom": 0, "magnetic_order": "antiferromagnetic"}, "notes_on_the_results": {"notes": ["At Ru the calculation gives a contact hyperfine field of size 34.5 T.", "By Löwdin's projections, Ru's d orbitals hold 5.91 electrons, and dxy + dx²−y² − (dxz + dyz)/2 − dz² is −0.12, with z along the axis of Vzz. These counts move charge from anions to cations, so they compare only between sites with like neighbours, and to about 0.03 electron. A positive imbalance makes Vzz more positive, but uneven p orbitals, which aren't counted, often outweigh it.", "The structure's symmetry would allow no gradient at Ru, but the magnetic order, or a distortion too slight to be shown, breaks that symmetry.", "The remaining notes are on the crystal's structure and ground state.", "The Ru ions lie on a symmetry axis and, by a rough count from the net moment, may have their d level partly filled. Uniform strains that split it led to no clearly lower state, but no run started from a Jahn–Teller distortion that alternates from ion to ion. So r²SCAN could have missed a gap that needs such a distortion, or an order of the orbitals or charges.", "In its magnetic order, a distortion strains the crystal by up to 0.2%, which is averaged out in the structure that is given."]}, "run_times": {"this_property": ["r²SCAN single point with electric field gradients, 2 runs (20 atoms, spin-polarised): 57 s (338 k-points) and 66 s (784 k-points) on 16 vCPUs (Intel Xeon).", "r²SCAN single point (20 atoms, 432 k-points, spin-polarised): 39 s on 16 vCPUs (Intel Xeon).", "Together these used 43 vCPU-minutes."]}}